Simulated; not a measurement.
{"formula": "PbMgO3", "space_group": "R3c", "property": "Bader charges", "method": {"name": "r²SCAN, with Bader's analysis of the density", "program": "our DFT code", "known_error": "In our tests on over 100 crystals, our DFT code's and VASP's mean charges of an element differed by 0.01 e in the median, and by about 0.3 e at most, in perchlorates, where our DFT code's match a calculation with all the electrons."}, "notes": ["A Bader charge is not an oxidation state: in a salt it's usually smaller, and in an alloy it also counts how the atoms share the space.", "Our own script averages the atoms' charges, and gives any maximum of the density on a bond between two like atoms of a non-metal or metalloid to those atoms.", "The values leave out spin–orbit coupling.", "The remaining notes are on the crystal's structure and ground state.", "The gap in r²SCAN is typically 20 to 30% too narrow, by our tests."], "caution": "The crystal's structure or ground state is in some doubt; see the notes after the results.", "structure": {"cell": {"a": 5.397, "c": 14.343}, "sites": [["Pb", "6a", 0, 0, 0], ["Mg", "6a", 0, 0, 0.2129], ["O", "18b", 0.0463, 0.3593, 0.2786]], "relaxed_in": "r²SCAN", "starting_structure": "a calculated one, made by putting other elements into a structure from the Materials Project or the Crystallography Open Database and relaxing it with the learned potential PET-OMat"}, "values": {"mean_charges_e": {"Pb": 2.1, "Mg": 1.76, "O": -1.28}, "mean_basin_volumes_Å3": {"Pb": 14.3, "Mg": 4.7, "O": 13.8}}, "ground_state": {"method": "r²SCAN", "program": "our DFT code", "energy_above_hull_meV_per_atom": 0, "magnetic_order": "none"}, "notes_on_the_results": {"notes": ["The remaining notes are on the crystal's structure and ground state.", "Only estimates put some other structures of this formula higher, so one may still be lower. They rest partly on a stored DFT result in VASP's r²SCAN, shifted by a fit to the scale of our DFT code's r²SCAN, and partly on structures that a learned potential relaxed, and DFT didn't."]}, "run_times": {"this_property": ["Our DFT code, r²SCAN single point with Bader charges (10 atoms, 7×7×7 k-mesh): 18 s on 4 vCPUs (Intel Xeon)."]}}